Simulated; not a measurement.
{"formula": "SrTe3", "space_group": "P-42_1m", "property": "spin–orbit splittings at the band edges", "method": {"name": "r²SCAN with spin–orbit coupling", "program": "dft", "known_error": "In our tests on 11 semiconductors with no atom heavier than tellurium, r²SCAN's split-off energies were typically 5% under the measured ones (in Carrier and Wei, arXiv:cond-mat/0403409), while its gaps are usually too narrow, and its spin splittings have had only one test against measurement (Sakano et al., arXiv:1205.3005)."}, "notes": ["The bands, and so the gap, were made self-consistent with spin–orbit coupling, with no atom moved.", "Coordinates of k are in the reciprocal axes of the conventional cell.", "The remaining notes are on the crystal's structure and ground state.", "Without spin–orbit coupling, a narrow gap in r²SCAN+rVV10 of a compound of Sb, Te, Hg or Tl can be too wide as well as too narrow."], "values": {"r²SCAN_gap_without_the_coupling_eV": 0.86, "r²SCAN_gap_with_the_coupling_eV": 0.88, "valence_top_at": "near k = (0.04, 0.04, 0.5)", "conduction_bottom_at": "near k = (0.04, 0, 0.08)", "valence_spin_splitting_meV": 15, "valence_spin_splitting_coefficient_α_eV_Å": 0.17, "conduction_spin_splitting_meV": 45}, "structure": {"cell": {"a": 7.855, "c": 4.247}, "sites": [["Sr", "2a", 0, 0, 0], ["Te", "2c", 0, 0.5, 0.1134], ["Te", "4e", 0.2051, 0.7051, 0.5033]], "relaxed_in": "r²SCAN+rVV10", "starting_structure": "a calculated one from the Alexandria database"}, "ground_state": {"method": "r²SCAN+rVV10", "program": "dft", "energy_above_hull_meV_per_atom": 72, "magnetic_order": "none"}, "notes_on_the_results": {"notes": ["Without the coupling, neither edge is a threefold level that lies clear of the other bands, so no split-off energy is given.", "Spins at the valence edge: the band's two branches lie 15 meV apart. The edge lies 0.047 Å⁻¹ from Z, where time reversal makes them meet, and 4.1 meV higher than the band there. Near Z they part by 2αk, with a linear coefficient α of 0.17 eV Å across [0 0 1] and next to nothing along it. The spins turn the opposite way to k as k goes round the point, in Dresselhaus's pattern. Their component along any one axis makes up at most 50% of their squared length, with each direction of k weighted by its splitting squared. Rashba's pattern makes up 0% of the spins' squared length, with the same weights.", "Spins at the conduction edge: the band's two branches lie 45 meV apart. The edge lies 0.128 Å⁻¹ from Γ, where time reversal makes them meet, and 52 meV lower than the band there. That is more than the splitting, so the edge has been moved by something else, and no linear coefficient describes it. Close to Γ the band's branches part by 2αk, with α of 0.64 eV Å across [0 0 1] and next to nothing along it, which doesn't count as the edge's."]}, "run_times": {"this_property": ["r²SCAN single point, 2 runs (8 atoms): 7 s (32 k-points) and 15 s (160 k-points) on 4 vCPUs (AMD EPYC).", "r²SCAN single point with band energies, 5 runs (8 atoms, 32 k-points): from 6 s (bands at 11 k-points) to 16 s (bands at 34 k-points) on 4 vCPUs (AMD EPYC), summing to 61 s.", "r²SCAN+SOC single point with band energies (8 atoms, 32 k-points, with a search for the band edges over many further k-points): 34 s on 16 vCPUs (AMD EPYC).", "Together these used 15 vCPU-minutes."]}}